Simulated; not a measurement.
{"formula": "Ba2SrTe3", "space_group": "P-3m1", "property": "effective masses", "method": {"name": "r²SCAN+rVV10 without spin–orbit coupling or phonons, as the bare bands' conductivity masses, averaged over each edge's carriers at 300 K", "program": "The DFT code and BoltzTraP2 26.3.1", "known_error": "In our tests against HSE06 with spin–orbit coupling, r²SCAN's mean masses were 8% off for the electrons of 12 semiconductors and 13% off for the holes of nine, which were mostly too light."}, "notes": ["A carrier's mass is the harmonic mean over directions.", "The distance to the next band is the least at one k-point, among the states within 0.1 eV of the edge.", "Spin–orbit coupling on its heavy atoms can change the masses markedly.", "The remaining notes are on the crystal's structure and ground state.", "The gap in r²SCAN+rVV10 is typically 20 to 30% too narrow, by our tests.", "With spin–orbit coupling a gap in r²SCAN+rVV10 is usually too narrow, so it needn't be nearer the real one than the gap without."], "values": {"electron_mass_mₑ": 0.38, "electron_density_of_states_mass_mₑ": 0.95, "effective_density_of_conduction_states_at_300_K_per_cm3": 2.3e+19, "conduction_bottom_at": "M", "distance_to_the_next_conduction_band_eV": 1.29, "hole_mass_mₑ": 0.68, "hole_masses_by_direction_mₑ": {"in the ab plane": 0.67, "along c": 0.7}, "hole_density_of_states_mass_mₑ": 1.1, "effective_density_of_valence_states_at_300_K_per_cm3": 2.8e+19, "valence_top_at": "Γ", "distance_to_the_next_valence_band_eV": 0.0}, "structure": {"cell": {"a": 4.876, "c": 11.961}, "sites": [["Ba", "2d", "1/3", "2/3", 0.3277], ["Sr", "1a", 0, 0, 0], ["Te", "1b", 0, 0, 0.5], ["Te", "2d", "1/3", "2/3", 0.8446]], "relaxed_in": "r²SCAN+rVV10", "starting_structure": "a calculated one from the Open Quantum Materials Database"}, "ground_state": {"method": "r²SCAN+rVV10", "program": "dft", "energy_above_hull_meV_per_atom": 6, "magnetic_order": "none"}, "run_times": {"this_property": ["r²SCAN+rVV10 single point with band energies (6 atoms, 50 k-points, bands at 31 k-points): 8 s on 4 vCPUs (AMD EPYC).", "r²SCAN+rVV10 single point with band energies, 5 runs (6 atoms, 50 k-points): from 7 s (bands at 253 k-points) to 12 s (bands at 320 k-points) on 16 vCPUs (AMD EPYC), summing to 43 s.", "BoltzTraP2, band interpolation and Boltzmann transport (6 atoms, 5 bands, 678 irreducible k-points): 16 s on 4 vCPUs (Intel Xeon).", "Together these used 13 vCPU-minutes."]}}